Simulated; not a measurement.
{"formula": "CaLaNi2Pt6B2", "space_group": "Cmmm", "property": "orbital make-up of the electronic states", "method": {"name": "r²SCAN, with Löwdin's projections of the states", "program": "our DFT code", "known_error": "In our tests on 61 crystals, our DFT code and VASP agreed within 0.05 eV on a centre and 1 point on a share nine times in ten, but another choice of orbitals often changes a share by 10 to 60% of itself, and typically moves a centre by 0.1 eV, or by 0.3 for an early metal's d and 0.7 for a metal's p."}, "notes": ["Our DFT code projects the states on free atoms' orbitals, made orthogonal by Löwdin's method, and our own script averages over energy, so counts and shares are approximate.", "A shell's centre is the mean energy of the middle 80% of its filled states, over all its element's atoms, and its marks are the means around their 10% and 90% points. Its count includes its share of the bonds, so a formally empty shell has one too.", "Energies are from the Fermi level, and states are counted down to −12 eV, or −17 for La 5d and B 2p. A shell may have gaps between its marks, so its centre is a mean and needn't be a level. Weight in a distant band can pull a mark far out, and the centre too.", "Densities of states are of both spins, and are converged to about 5%, except beside narrow peaks and in dips. Those at the Fermi level are averaged over about 0.1 eV, so beside a steep edge they take in its tail.", "The rest of the states lies in shells that aren't named, such as most elements' outer s, or in no orbital, as between the atoms. Most metals' empty p shells aren't projected on, so their neighbours' counts and shares take in part of that weight.", "The empty d shell of Ca is projected on for the shares, and not for the counts.", "The d shells of Ca and La are wide enough to take in part of the neighbours' states, so their weight in the filled states and at the Fermi level can be too high.", "The f shell of La is empty in the free atom, so its count is mixed in from other states, and its weight in the filled states and at the Fermi level depends much on the projection.", "These states are calculated without spin–orbit coupling, which would split Pt 5d."], "caution": "The crystal's structure or ground state is in some doubt; see the notes after the results.", "structure": {"cell": {"a": 5.452, "b": 9.43, "c": 7.238}, "sites": [["Ca", "2a", 0, 0, 0], ["La", "2d", 0, 0, 0.5], ["Ni", "4j", 0, 0.3442, 0.5], ["Pt", "4l", 0, 0.5, 0.2036], ["Pt", "8m", 0.25, 0.25, 0.2127], ["B", "4i", 0, 0.3296, 0]], "relaxed_in": "r²SCAN", "starting_structure": "a calculated one from the Open Quantum Materials Database"}, "values": {"filled_shells": {"La 5d": {"electrons_per_atom": 2.1, "centre_eV": -2.99, "lower_mark_eV": -5.6, "upper_mark_eV": -0.7}, "La 4f": {"electrons_per_atom": 0.2, "centre_eV": -1.94, "lower_mark_eV": -4.4, "upper_mark_eV": -0.5}, "Ni 3d": {"electrons_per_atom": 8.8, "centre_eV": -1.33, "lower_mark_eV": -3.4, "upper_mark_eV": -0.5}, "Pt 5d": {"electrons_per_atom": 8.9, "centre_eV": -4.04, "lower_mark_eV": -6.6, "upper_mark_eV": -1.8}, "B 2p": {"electrons_per_atom": 2.6, "centre_eV": -5.44, "lower_mark_eV": -8.0, "upper_mark_eV": -1.2}}, "states_at_the_fermi_level_per_eV_per_atom": 0.46, "mean_states_per_eV_per_atom_in_ranges_from_the_fermi_level": {"−1.5 to 0 eV": 1.01, "−0.3 to 0 eV": 0.43, "0 to 0.3 eV": 0.38, "0 to 1.5 eV": 0.38}, "shares_at_the_fermi_level_percent": {"Ni 3d": 44, "Pt 5d": 29, "B 2p": 6, "La 5d": 3, "Ca 3d": 2, "La 4f": 1, "the rest": 15}, "states_at_the_fermi_level_per_eV_per_atom_of_its_element": {"Ca 3d": 0.14, "La 5d": 0.17, "La 4f": 0.036, "Ni 3d": 1.2, "Pt 5d": 0.27, "B 2p": 0.17}}, "ground_state": {"method": "r²SCAN", "program": "our DFT code", "energy_above_hull_meV_per_atom": 40, "magnetic_order": "antiferromagnetic", "kind_of_order_is_decided_in_this_method": false}, "notes_on_the_results": {"notes": ["Within 1.5 eV of the Fermi level the density of states, per eV and atom and averaged over about 0.1 eV, is highest (1.71) at −0.70 eV. It stays above half of that from −1.38 to −0.48 eV. Within 1.5 eV of the Fermi level it is lowest (0.31) at +1.15 eV.", "The remaining notes are on the crystal's structure and ground state.", "The crystal's relaxation began in space group P6/mmm with 12 atoms in the primitive cell, and didn't keep that symmetry.", "The magnetic order is undecided, since the lowest states are too close to rank with confidence. Only some starts reach its moments, and DFT often gives such a metal moments that the real one lacks, so this one's may not be real."]}, "run_times": {"this_property": ["Our DFT code, r²SCAN single point with density of states, 2 runs (24 atoms, 140 k-points, 756-point k-mesh for the density of states, spin-polarised): 1.9 to 2.0 min each on 16 vCPUs (AMD EPYC).", "Of these, the runs added for the analysis of the shells (methods run: r²SCAN) used 33 vCPU-minutes.", "Of these, the runs added for the analysis of the Fermi level (methods run: r²SCAN) used 31 vCPU-minutes.", "A calculation may also rest on runs that weren't added for it."]}}